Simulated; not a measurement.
{"formula": "CrNi6Ir", "space_group": "I4/mmm", "property": "magnetocrystalline anisotropy and orbital moments", "method": {"name": "r²SCAN with spin–orbit coupling, in the projected form, by second variation, summed by tetrahedra", "program": "dft", "known_error": "On 20 ferromagnetic metals in our tests, given their measured structures and orders, it had the measured easy direction for 16 and the anisotropy constant within a factor of two for 10, but another order can reverse its sign. r²SCAN has no unique form for spins that can tilt. On 60 random magnets with small cells, in the DFT code but with smearing, older PAW data and coarser k-meshes, the spin–orbit part in its multicollinear form, which we trust less, differed from the projected form's by a median of 21%, and had the other sign for 6. In the projected form, second variation came within 10% of self-consistent runs for 56 of the 58 of those that had both."}, "notes": ["With so heavy an element, second variation can be a third off a self-consistent result.", "The anisotropy is for 0 K, and includes the dipolar energy. We haven't tested the orbital moments against measurements.", "The remaining notes are on the crystal's structure and ground state.", "r²SCAN puts the magnetic metals Cr, Fe and Co too low in energy beside many of their compounds, so one that has been made can seem unstable, most of all where that element is among its competing phases.", "r²SCAN can give a metal moments that are too large, or that the real one lacks, and can choose the wrong order."], "structure": {"cell": {"a": 3.582, "c": 14.082}, "sites": [["Cr", "2a", 0, 0, 0], ["Ni", "4e", 0, 0, 0.2496], ["Ni", "8g", 0, 0.5, 0.1303], ["Ir", "2b", 0, 0, 0.5]], "relaxed_in": "r²SCAN", "starting_structure": "a calculated one from the Alexandria database"}, "values": {"anisotropy_constant_MJ_per_m3": 2.34, "anisotropy_energy_meV_per_magnetic_atom": 0.19, "easy_axis": "c", "direction_is_clear_of_the_k_point_error": true, "spin_magnetisation_T": 0.15, "orbital_moments_μB": {"spins along c": {"Cr": 0.028, "Ni1": 0.054, "Ni2": 0.042, "Ir": 0.113}, "spins along a": {"Cr": 0.014, "Ni1": 0.05, "Ni2": 0.033, "Ir": 0.115}}}, "ground_state": {"method": "r²SCAN", "program": "dft", "energy_above_hull_meV_per_atom": 57, "magnetic_order": "ferrimagnetic"}, "notes_on_the_results": {"notes": ["In the calculated order, spins are parallel out to 2.53 Å, and opposed in all of the Cr–Ni2 pairs at 2.56 Å and in none of the Ni2–Ni2 pairs at 3.37 Å. An element's sites are numbered as they come in the structure. The real crystal's pattern can be another.", "Spin–orbit coupling is added to the collinear state by second variation. In r²SCAN the spin moments within atomic spheres are Cr −2.50, Ni1 0.76, Ni2 0.57, Ir 0.35 μB. The magnetic atoms are taken to be those of Cr, Ni1 and Ni2.", "The easy axis is c. Spins at right angles to it, along a, cost 0.188 meV per magnetic atom more, so K = 2.34 MJ/m³, to within about 0.29 from the k-points and how they are summed.", "In meV per magnetic atom, the energy along a less that along c is made of +0.244 from spin–orbit coupling in second variation with smearing, −0.046 from removing the smearing and −0.010 from the dipolar fields between the atoms (without a sample's shape). Half the change in each element's spin–orbit energy is Cr −0.041, Ni +0.012, Ir +0.305. That splits what two elements cause together equally between them, and would add up to the first part if second order were exact.", "Orbital moments are means over a site's atoms, projected on orthogonalised (Löwdin) atomic orbitals, in second variation, and positive where parallel to the atom's spin.", "The anisotropy field 2|K|/M would be 38.8 T and the hardness 11.31, but no field, magnetic hardness or energy product is given as a value where μ₀M is under 0.2 T.", "The dipolar part is summed over the spin density of the run without spin–orbit coupling. It leaves out each atom's field on itself, taking an atom to be all the points that lie nearest to it.", "In its projected form, r²SCAN sees the spin density only along the direction that is being tested, so a tilt of the spins away from that direction has no exchange field.", "The finest k-mesh has 13,824 points. The directions' energies are summed on it by tetrahedra, which have no smearing but converge more slowly with the k-mesh. The density, the spin and orbital moments and the elements' shares have a Gaussian smearing of 0.1 eV. The PAW data and the cutoff, of 627 eV, are the defaults of the DFT code."]}, "run_times": {"this_property": ["r²SCAN single point (8 atoms, 512 k-points, spin-polarised): 26 s on 4 vCPUs (Intel Xeon).", "NumPy and SciPy, dipolar sum over the spin density: 5 s on 4 vCPUs (Intel Xeon).", "r²SCAN single point with force-theorem magnetic anisotropy, continued from the converged state, 3 runs (8 atoms, 512 k-points, spin-polarised): from 64 s to 8.8 min (13,824-point k-mesh for the non-self-consistent bands) on 4 vCPUs (Intel Xeon), summing to 14 min.", "Together these used 58 vCPU-minutes."]}}